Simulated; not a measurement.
{"material": "amorphous Ti₀.₈Y₀.₂O₁.₉ on GaN", "family": "amorphous insulators on GaN and silicon carbide", "design": {"channel": "GaN", "host": "Ti", "guest": "Y", "share": 0.2, "nitrogen": 0}, "what": "one periodic stack of amorphous Ti₀.₈Y₀.₂O₁.₉ and GaN(0001), with two interfaces", "formula": "Ga120Ti32Y8H18N120O85", "method": "Quenched from the melt with the learned potential PET-MAD, and partly relaxed in r²SCAN with the channel's inner planes held. The barriers use this stack's line-up, HSE06 edges for the channel, and dielectric-dependent PBE0 edges for the vibrating glass. The channel is two mirrored halves, whose backs are capped with hydrogen and face each other across a gap.", "check_against_measurements": {"summary": "Barriers for holes were compared with 18 photoemission values from three groups, mostly of simple oxides on GaN. A change of insulator within one group's values was 0.63 eV off, against 1.03 eV for predicting no change, but among the metal oxides alone it was hardly better than predicting no change. Barriers for electrons failed the same check (1.6 eV off, no better than no change), and oxynitrides, the interface's own dipole and the other properties are unchecked.", "properties": {"barrier for holes": {"bar": "missed, with an error in a change of 0.63 eV, where 0.5 was allowed and predicting no change gives 1.03", "least_change_taken_as_resolved": "0.65 eV"}}, "failed": {"barrier for electrons": "an error in a change of 1.63 eV, against a bar of 0.50 and 1.60 for predicting no change"}}, "caveats": ["The hybrid's gaps of these glasses can miss those of real films by about 2 eV either way. Silica's is 9.9 eV against a measured 8.9 (Afanas'ev and Stesmans, 2000), and MgO's barriers on GaN are 2.3 eV for holes and 0.1 for electrons, against a measured 1.2 and 2.8 (Supardan and colleagues, 2019)."], "caution": "Some of these results are doubtful; see the notes after them.", "against_photoemission": "This very pair wasn't compared. In the check's TiO₂ on GaN, the insulator's conduction edge over the channel's valence edge is 0.53 eV above one group's measured value, and the barrier for holes is 0.34 eV above one group's measured value. This design may miss by another amount.", "quench_ps": 13.8, "barriers_ev": {"electrons": 0.977, "holes": 0.794}, "r2scan_gap_at_one_k_point_ev": 2.024, "largest_force_left_ev_angstrom": 0.315, "structure_from_learned_potential": {"lattice_angstrom": [[9.567, 5.524, 0.0], [-9.567, 5.524, 0.0], [0.0, 0.0, 46.84]], "sites_fractional": [["Ga", 0.0006, 0.5003, 0.5978], ["Ga", 0.1667, 0.8341, 0.6014], ["Ga", 0.9979, 0.0003, 0.5988], ["Ga", 0.1632, 0.3329, 0.5984], ["Ga", 0.3293, 0.6667, 0.5985], ["Ga", 0.3322, 0.1703, 0.5985], ["Ga", 0.496, 0.499, 0.5979], ["Ga", 0.6658, 0.8337, 0.5993], ["Ga", 0.5001, 0.0003, 0.6001], ["Ga", 0.6632, 0.3348, 0.5978], ["Ga", 0.8292, 0.663, 0.601], ["Ga", 0.8294, 0.1647, 0.5991], ["N", 0.166, 0.6702, 0.585], ["N", 0.3337, 0.002, 0.5869], ["N", 0.1632, 0.1658, 0.5848], ["N", 0.3288, 0.4992, 0.5848], ["N", 0.4982, 0.8331, 0.5856], ["N", 0.4971, 0.3345, 0.5839], ["N", 0.6653, 0.6666, 0.5857], ["N", 0.8306, 0.9987, 0.5849], ["N", 0.6647, 0.1677, 0.5857], ["N", 0.8336, 0.5011, 0.5855], ["N", 0.9976, 0.8314, 0.5871], ["N", 0.9958, 0.3301, 0.5849], ["Ga", 0.167, 0.6678, 0.5437], ["Ga", 0.3334, 1.0, 0.5445], ["Ga", 0.1662, 0.1666, 0.5435], ["Ga", 0.3327, 0.4999, 0.5434], ["Ga", 0.5, 0.8334, 0.5439], ["Ga", 0.4994, 0.3334, 0.543], ["Ga", 0.667, 0.6669, 0.544], ["Ga", 0.833, 0.9997, 0.5436], ["Ga", 0.6665, 0.1666, 0.5438], ["Ga", 0.8335, 0.5007, 0.5438], ["Ga", 0.9998, 0.8326, 0.5447], ["Ga", 0.9994, 0.3325, 0.5435], ["N", 0.0, 0.5, 0.5299], ["N", 0.1667, 0.8333, 0.5299], ["N", 0.0, 0.0, 0.5299], ["N", 0.1667, 0.3333, 0.5299], ["N", 0.3333, 0.6667, 0.5299], ["N", 0.3333, 0.1667, 0.5299], ["N", 0.5, 0.5, 0.5299], ["N", 0.6667, 0.8333, 0.5299], ["N", 0.5, 0.0, 0.5299], ["N", 0.6667, 0.3333, 0.5299], ["N", 0.8333, 0.6667, 0.5299], ["N", 0.8333, 0.1667, 0.5299], ["Ga", 0.0, 0.5, 0.4881], ["Ga", 0.1667, 0.8333, 0.4881], ["Ga", 0.0, 0.0, 0.4881], ["Ga", 0.1667, 0.3333, 0.4881], ["Ga", 0.3333, 0.6667, 0.4881], ["Ga", 0.3333, 0.1667, 0.4881], ["Ga", 0.5, 0.5, 0.4881], ["Ga", 0.6667, 0.8333, 0.4881], ["Ga", 0.5, 0.0, 0.4881], ["Ga", 0.6667, 0.3333, 0.4881], ["Ga", 0.8333, 0.6667, 0.4881], ["Ga", 0.8333, 0.1667, 0.4881], ["N", 0.1667, 0.6667, 0.4745], ["N", 0.3333, 1.0, 0.4745], ["N", 0.1667, 0.1667, 0.4745], ["N", 0.3333, 0.5, 0.4745], ["N", 0.5, 0.8333, 0.4745], ["N", 0.5, 0.3333, 0.4745], ["N", 0.6667, 0.6667, 0.4745], ["N", 0.8333, 1.0, 0.4745], ["N", 0.6667, 0.1667, 0.4745], ["N", 0.8333, 0.5, 0.4745], ["N", 0.0, 0.8333, 0.4745], ["N", 1.0, 0.3333, 0.4745], ["Ga", 0.1667, 0.6667, 0.4327], ["Ga", 0.3333, 1.0, 0.4327], ["Ga", 0.1667, 0.1667, 0.4327], ["Ga", 0.3333, 0.5, 0.4327], ["Ga", 0.5, 0.8333, 0.4327], ["Ga", 0.5, 0.3333, 0.4327], ["Ga", 0.6667, 0.6667, 0.4327], ["Ga", 0.8333, 1.0, 0.4327], ["Ga", 0.6667, 0.1667, 0.4327], ["Ga", 0.8333, 0.5, 0.4327], ["Ga", 0.0, 0.8333, 0.4327], ["Ga", 1.0, 0.3333, 0.4327], ["N", 0.0, 0.5, 0.419], ["N", 0.1667, 0.8333, 0.419], ["N", 0.0, 0.0, 0.419], ["N", 0.1667, 0.3333, 0.419], ["N", 0.3333, 0.6667, 0.419], ["N", 0.3333, 0.1667, 0.419], ["N", 0.5, 0.5, 0.419], ["N", 0.6667, 0.8333, 0.419], ["N", 0.5, 0.0, 0.419], ["N", 0.6667, 0.3333, 0.419], ["N", 0.8333, 0.6667, 0.419], ["N", 0.8333, 0.1667, 0.419], ["Ga", 0.0, 0.5, 0.3772], ["Ga", 0.1667, 0.8333, 0.3772], ["Ga", 0.0, 0.0, 0.3772], ["Ga", 0.1667, 0.3333, 0.3772], ["Ga", 0.3333, 0.6667, 0.3772], ["Ga", 0.3333, 0.1667, 0.3772], ["Ga", 0.5, 0.5, 0.3772], ["Ga", 0.6667, 0.8333, 0.3772], ["Ga", 0.5, 0.0, 0.3772], ["Ga", 0.6667, 0.3333, 0.3772], ["Ga", 0.8333, 0.6667, 0.3772], ["Ga", 0.8333, 0.1667, 0.3772], ["N", 0.1667, 0.6667, 0.3636], ["N", 0.3333, 1.0, 0.3636], ["N", 0.1667, 0.1667, 0.3636], ["N", 0.3333, 0.5, 0.3636], ["N", 0.5, 0.8333, 0.3636], ["N", 0.5, 0.3333, 0.3636], ["N", 0.6667, 0.6667, 0.3636], ["N", 0.8333, 1.0, 0.3636], ["N", 0.6667, 0.1667, 0.3636], ["N", 0.8333, 0.5, 0.3636], ["N", 0.0, 0.8333, 0.3636], ["N", 1.0, 0.3333, 0.3636], ["H", 0.3333, 1.0, 0.3418], ["H", 0.1667, 0.1667, 0.3418], ["H", 0.3333, 0.5, 0.3418], ["H", 0.5, 0.8333, 0.3418], ["H", 0.6667, 0.6667, 0.3418], ["H", 0.6667, 0.1667, 0.3418], ["H", 0.8333, 0.5, 0.3418], ["H", 0.0, 0.8333, 0.3418], ["H", 1.0, 0.3333, 0.3418], ["Ga", 0.9899, 0.4965, 0.9992], ["Ga", 0.1678, 0.8406, 0.0014], ["Ga", 1.0, 0.0035, 0.0072], ["Ga", 0.1677, 0.341, 0.9973], ["Ga", 0.3314, 0.6709, 0.0002], ["Ga", 0.3324, 0.1757, 0.9982], ["Ga", 0.4994, 0.5037, 1.0], ["Ga", 0.6638, 0.8329, 0.0024], ["Ga", 0.5022, 0.0064, 0.0025], ["Ga", 0.6628, 0.3328, 0.9995], ["Ga", 0.8335, 0.6697, 0.0005], ["Ga", 0.8308, 0.1687, 0.9995], ["N", 0.1598, 0.6658, 0.0124], ["N", 0.3344, 0.009, 0.0138], ["N", 0.1654, 0.173, 0.0132], ["N", 0.3319, 0.5054, 0.0135], ["N", 0.4966, 0.8352, 0.015], ["N", 0.4993, 0.3369, 0.0137], ["N", 0.6676, 0.6683, 0.014], ["N", 0.8323, 0.0029, 0.0138], ["N", 0.6691, 0.1709, 0.015], ["N", 0.8281, 0.5004, 0.014], ["N", 0.0003, 0.8372, 0.015], ["N", 1.0, 0.3354, 0.0125], ["Ga", 0.1656, 0.6657, 0.055], ["Ga", 0.3339, 0.0021, 0.0554], ["Ga", 0.1691, 0.1698, 0.0557], ["Ga", 0.3332, 0.5007, 0.055], ["Ga", 0.4987, 0.8331, 0.0561], ["Ga", 0.5005, 0.3338, 0.055], ["Ga", 0.6665, 0.6658, 0.0556], ["Ga", 0.8319, 0.0009, 0.0563], ["Ga", 0.6674, 0.1679, 0.0559], ["Ga", 0.8324, 0.4992, 0.0553], ["Ga", 0.9999, 0.8322, 0.0567], ["Ga", 0.0007, 0.3339, 0.0546], ["N", 0.0, 0.5, 0.0691], ["N", 0.1667, 0.8333, 0.0691], ["N", 0.0, 0.0, 0.0691], ["N", 0.1667, 0.3333, 0.0691], ["N", 0.3333, 0.6667, 0.0691], ["N", 0.3333, 0.1667, 0.0691], ["N", 0.5, 0.5, 0.0691], ["N", 0.6667, 0.8333, 0.0691], ["N", 0.5, 0.0, 0.0691], ["N", 0.6667, 0.3333, 0.0691], ["N", 0.8333, 0.6667, 0.0691], ["N", 0.8333, 0.1667, 0.0691], ["Ga", 0.0, 0.5, 0.1109], ["Ga", 0.1667, 0.8333, 0.1109], ["Ga", 0.0, 0.0, 0.1109], ["Ga", 0.1667, 0.3333, 0.1109], ["Ga", 0.3333, 0.6667, 0.1109], ["Ga", 0.3333, 0.1667, 0.1109], ["Ga", 0.5, 0.5, 0.1109], ["Ga", 0.6667, 0.8333, 0.1109], ["Ga", 0.5, 0.0, 0.1109], ["Ga", 0.6667, 0.3333, 0.1109], ["Ga", 0.8333, 0.6667, 0.1109], ["Ga", 0.8333, 0.1667, 0.1109], ["N", 0.1667, 0.6667, 0.1246], ["N", 0.3333, 1.0, 0.1246], ["N", 0.1667, 0.1667, 0.1246], ["N", 0.3333, 0.5, 0.1246], ["N", 0.5, 0.8333, 0.1246], ["N", 0.5, 0.3333, 0.1246], ["N", 0.6667, 0.6667, 0.1246], ["N", 0.8333, 1.0, 0.1246], ["N", 0.6667, 0.1667, 0.1246], ["N", 0.8333, 0.5, 0.1246], ["N", 0.0, 0.8333, 0.1246], ["N", 1.0, 0.3333, 0.1246], ["Ga", 0.1667, 0.6667, 0.1663], ["Ga", 0.3333, 1.0, 0.1663], ["Ga", 0.1667, 0.1667, 0.1663], ["Ga", 0.3333, 0.5, 0.1663], ["Ga", 0.5, 0.8333, 0.1663], ["Ga", 0.5, 0.3333, 0.1663], ["Ga", 0.6667, 0.6667, 0.1663], ["Ga", 0.8333, 1.0, 0.1663], ["Ga", 0.6667, 0.1667, 0.1663], ["Ga", 0.8333, 0.5, 0.1663], ["Ga", 0.0, 0.8333, 0.1663], ["Ga", 1.0, 0.3333, 0.1663], ["N", 0.0, 0.5, 0.18], ["N", 0.1667, 0.8333, 0.18], ["N", 0.0, 0.0, 0.18], ["N", 0.1667, 0.3333, 0.18], ["N", 0.3333, 0.6667, 0.18], ["N", 0.3333, 0.1667, 0.18], ["N", 0.5, 0.5, 0.18], ["N", 0.6667, 0.8333, 0.18], ["N", 0.5, 0.0, 0.18], ["N", 0.6667, 0.3333, 0.18], ["N", 0.8333, 0.6667, 0.18], ["N", 0.8333, 0.1667, 0.18], ["Ga", 0.0, 0.5, 0.2218], ["Ga", 0.1667, 0.8333, 0.2218], ["Ga", 0.0, 0.0, 0.2218], ["Ga", 0.1667, 0.3333, 0.2218], ["Ga", 0.3333, 0.6667, 0.2218], ["Ga", 0.3333, 0.1667, 0.2218], ["Ga", 0.5, 0.5, 0.2218], ["Ga", 0.6667, 0.8333, 0.2218], ["Ga", 0.5, 0.0, 0.2218], ["Ga", 0.6667, 0.3333, 0.2218], ["Ga", 0.8333, 0.6667, 0.2218], ["Ga", 0.8333, 0.1667, 0.2218], ["N", 0.1667, 0.6667, 0.2355], ["N", 0.3333, 1.0, 0.2355], ["N", 0.1667, 0.1667, 0.2355], ["N", 0.3333, 0.5, 0.2355], ["N", 0.5, 0.8333, 0.2355], ["N", 0.5, 0.3333, 0.2355], ["N", 0.6667, 0.6667, 0.2355], ["N", 0.8333, 1.0, 0.2355], ["N", 0.6667, 0.1667, 0.2355], ["N", 0.8333, 0.5, 0.2355], ["N", 0.0, 0.8333, 0.2355], ["N", 1.0, 0.3333, 0.2355], ["H", 0.3333, 1.0, 0.2572], ["H", 0.1667, 0.1667, 0.2572], ["H", 0.3333, 0.5, 0.2572], ["H", 0.5, 0.8333, 0.2572], ["H", 0.6667, 0.6667, 0.2572], ["H", 0.6667, 0.1667, 0.2572], ["H", 0.8333, 0.5, 0.2572], ["H", 0.0, 0.8333, 0.2572], ["H", 1.0, 0.3333, 0.2572], ["O", 0.9881, 0.0122, 0.6384], ["O", 0.2356, 0.0112, 0.7515], ["O", 0.9767, 0.8373, 0.8039], ["O", 0.4163, 0.3707, 0.7951], ["O", 0.965, 0.3677, 0.8536], ["Ti", 0.6561, 0.4791, 0.661], ["O", 0.7566, 0.8162, 0.7226], ["O", 0.3266, 0.209, 0.6364], ["O", 0.3413, 0.7189, 0.9603], ["O", 0.829, 0.175, 0.9601], ["O", 0.1572, 0.1909, 0.6827], ["Ti", 0.6235, 0.4649, 0.8895], ["O", 0.6633, 0.8343, 0.6393], ["O", 0.6197, 0.6263, 0.8853], ["Ti", 0.4543, 0.3341, 0.7242], ["O", 0.55, 0.5218, 0.7327], ["Y", 0.4343, 0.0175, 0.7334], ["Ti", 0.8238, 0.2872, 0.7718], ["Ti", 0.7927, 0.2844, 0.9389], ["O", 0.6547, 0.1925, 0.9088], ["Ti", 0.4701, 0.6531, 0.6601], ["O", 0.9116, 0.1853, 0.7661], ["O", 0.1471, 0.0743, 0.8479], ["O", 0.2082, 0.389, 0.8426], ["O", 0.6587, 0.2197, 0.7895], ["O", 0.1557, 0.42, 0.7381], ["O", 0.3984, 0.1344, 0.805], ["O", 0.3845, 0.9109, 0.8386], ["Ti", 0.3093, 0.1634, 0.7747], ["Y", 0.6013, 0.362, 0.8198], ["O", 0.4811, 0.369, 0.6833], ["O", 0.7196, 0.4085, 0.8638], ["Y", 0.511, 0.0011, 0.8781], ["Ti", 0.819, 0.3196, 0.6957], ["O", 0.1436, 0.6553, 0.829], ["O", 0.082, 0.6705, 0.9172], ["Ti", 0.5235, 0.8625, 0.9465], ["O", 0.5427, 0.8101, 0.6864], ["O", 0.1817, 0.3992, 0.7897], ["Ti", 0.1649, 0.0629, 0.7121], ["O", 0.597, 0.1641, 0.8431], ["O", 0.8038, 0.6485, 0.6407], ["O", 0.3648, 0.5429, 0.9122], ["Ti", 0.5056, 0.0502, 0.811], ["Y", 0.8157, 0.0364, 0.7272], ["O", 0.7657, 0.5097, 0.9156], ["O", 0.0361, 0.0971, 0.7332], ["O", 0.8264, 0.3368, 0.7343], ["O", 0.5359, 0.9987, 0.639], ["O", 0.3291, 0.6541, 0.6381], ["Ti", 0.4961, 0.6878, 0.8875], ["Ti", 0.3203, 0.3244, 0.6609], ["Ti", 0.3468, 0.3911, 0.938], ["Ti", 0.9926, 0.1597, 0.6585], ["O", 0.4393, 0.6923, 0.7467], ["Ti", 0.5813, 0.6868, 0.7177], ["O", 0.522, 0.0129, 0.9633], ["O", 0.5632, 0.8472, 0.9094], ["O", 0.9184, 0.3537, 0.9063], ["Ti", 0.292, 0.205, 0.8725], ["O", 0.3754, 0.9138, 0.9182], ["O", 0.1369, 0.1356, 0.7892], ["Ti", 0.6541, 0.987, 0.6617], ["O", 0.6553, 0.301, 0.9606], ["O", 0.3643, 0.1061, 0.8875], ["Ti", 0.3217, 0.7237, 0.8333], ["O", 0.321, 0.6421, 0.8681], ["O", 0.1937, 0.3604, 0.9588], ["O", 0.1826, 0.8669, 0.9627], ["Ti", 0.2564, 0.5676, 0.7635], ["Ti", 0.7973, 0.2883, 0.8742], ["Ti", 0.2347, 0.782, 0.9379], ["O", 0.3802, 0.6462, 0.8034], ["O", 0.3326, 0.2077, 0.9599], ["Ti", 0.7338, 0.9763, 0.8399], ["O", 0.6413, 0.9772, 0.8075], ["Y", 0.8442, 0.8222, 0.6707], ["O", 0.826, 0.1403, 0.6387], ["O", 0.1265, 0.6253, 0.6856], ["O", 0.3286, 0.5105, 0.6801], ["Ti", 0.1775, 0.8098, 0.6779], ["O", 0.212, 0.2708, 0.8984], ["O", 0.1789, 0.8387, 0.6403], ["O", 0.1534, 0.3278, 0.6389], ["O", 0.4828, 0.5029, 0.6376], ["O", 0.2882, 0.2783, 0.7439], ["O", 0.1597, 0.6498, 0.7654], ["O", 0.0312, 0.4989, 0.6358], ["O", 0.6921, 0.129, 0.6932], ["Y", 0.4549, 0.1527, 0.9329], ["O", 0.9435, 0.4123, 0.7975], ["Ti", 0.1399, 0.5007, 0.6634], ["O", 0.4827, 0.5028, 0.9615], ["Ti", 0.9148, 0.5984, 0.9374], ["O", 0.579, 0.593, 0.8261], ["O", 0.6437, 0.3563, 0.6357], ["Ti", 0.1106, 0.2612, 0.7567], ["O", 0.7593, 0.1022, 0.8691], ["O", 0.6162, 0.973, 0.7466], ["O", 0.4981, 0.24, 0.7496], ["O", 0.9366, 0.47, 0.96], ["O", 0.5698, 0.8361, 0.8562], ["Ti", 0.0425, 0.3314, 0.8212], ["Ti", 0.3883, 0.4711, 0.8195], ["O", 0.6479, 0.8362, 0.964], ["Y", 0.1516, 0.4286, 0.8869], ["O", 0.8551, 0.0229, 0.6821], ["Ti", 0.7498, 0.7179, 0.808], ["O", 0.0643, 0.8887, 0.6934], ["O", 0.9438, 0.1412, 0.8244], ["O", 0.4374, 0.3584, 0.8527], ["O", 0.8784, 0.6948, 0.9628], ["O", 0.6815, 0.784, 0.7818], ["O", 0.6306, 0.6392, 0.6812], ["O", 0.9846, 0.3295, 0.682], ["O", 0.3328, 0.8934, 0.6969], ["O", 0.4808, 0.3534, 0.9127], ["Ti", 0.5445, 0.8437, 0.7744], ["O", 0.8258, 0.8781, 0.8354], ["Ti", 0.0257, 0.0135, 0.8194], ["Y", 0.0111, 0.6538, 0.7961], ["O", 0.7644, 0.4449, 0.6863], ["O", 0.3457, 0.1373, 0.7053], ["O", 0.7798, 0.5659, 0.801], ["O", 0.418, 0.9106, 0.7805]]}, "structure_after_r2scan": {"lattice_angstrom": [[9.567, 5.524, 0.0], [-9.567, 5.524, 0.0], [0.0, 0.0, 46.84]], "sites_fractional": [["Ga", 0.002, 0.4984, 0.5976], ["Ga", 0.1655, 0.8308, 0.5997], ["Ga", 0.997, 0.9977, 0.5989], ["Ga", 0.1626, 0.3299, 0.5986], ["Ga", 0.3303, 0.665, 0.599], ["Ga", 0.3326, 0.1688, 0.5982], ["Ga", 0.4961, 0.4976, 0.5988], ["Ga", 0.6658, 0.8312, 0.5996], ["Ga", 0.5011, 0.9987, 0.5997], ["Ga", 0.6632, 0.3326, 0.5973], ["Ga", 0.8287, 0.6604, 0.6011], ["Ga", 0.831, 0.1631, 0.599], ["N", 0.1673, 0.6674, 0.5846], ["N", 0.3338, 0.0002, 0.5867], ["N", 0.1626, 0.1634, 0.585], ["N", 0.3289, 0.4968, 0.5854], ["N", 0.4989, 0.8311, 0.5856], ["N", 0.4977, 0.334, 0.5839], ["N", 0.6652, 0.6644, 0.5859], ["N", 0.8304, 0.9965, 0.585], ["N", 0.6662, 0.1664, 0.5855], ["N", 0.8345, 0.4996, 0.5857], ["N", 0.996, 0.8292, 0.5868], ["N", 0.9966, 0.3279, 0.5847], ["Ga", 0.1673, 0.6671, 0.5435], ["Ga", 0.3338, 0.0, 0.5443], ["Ga", 0.1659, 0.1663, 0.5436], ["Ga", 0.3328, 0.4996, 0.5438], ["Ga", 0.5001, 0.8329, 0.544], ["Ga", 0.4995, 0.3338, 0.5431], ["Ga", 0.6668, 0.6666, 0.5442], ["Ga", 0.8329, 0.9994, 0.5437], ["Ga", 0.6669, 0.1664, 0.5438], ["Ga", 0.8338, 0.5007, 0.5439], ["Ga", 0.9991, 0.8324, 0.5445], ["Ga", 0.9995, 0.3322, 0.5435], ["N", 0.0, 0.5, 0.5299], ["N", 0.1667, 0.8333, 0.5299], ["N", 0.0, 0.0, 0.5299], ["N", 0.1667, 0.3333, 0.5299], ["N", 0.3333, 0.6667, 0.5299], ["N", 0.3333, 0.1667, 0.5299], ["N", 0.5, 0.5, 0.5299], ["N", 0.6667, 0.8333, 0.5299], ["N", 0.5, 0.0, 0.5299], ["N", 0.6667, 0.3333, 0.5299], ["N", 0.8333, 0.6667, 0.5299], ["N", 0.8333, 0.1667, 0.5299], ["Ga", 0.0, 0.5, 0.4881], ["Ga", 0.1667, 0.8333, 0.4881], ["Ga", 0.0, 0.0, 0.4881], ["Ga", 0.1667, 0.3333, 0.4881], ["Ga", 0.3333, 0.6667, 0.4881], ["Ga", 0.3333, 0.1667, 0.4881], ["Ga", 0.5, 0.5, 0.4881], ["Ga", 0.6667, 0.8333, 0.4881], ["Ga", 0.5, 0.0, 0.4881], ["Ga", 0.6667, 0.3333, 0.4881], ["Ga", 0.8333, 0.6667, 0.4881], ["Ga", 0.8333, 0.1667, 0.4881], ["N", 0.1667, 0.6667, 0.4745], ["N", 0.3333, 1.0, 0.4745], ["N", 0.1667, 0.1667, 0.4745], ["N", 0.3333, 0.5, 0.4745], ["N", 0.5, 0.8333, 0.4745], ["N", 0.5, 0.3333, 0.4745], ["N", 0.6667, 0.6667, 0.4745], ["N", 0.8333, 1.0, 0.4745], ["N", 0.6667, 0.1667, 0.4745], ["N", 0.8333, 0.5, 0.4745], ["N", 0.0, 0.8333, 0.4745], ["N", 1.0, 0.3333, 0.4745], ["Ga", 0.1667, 0.6667, 0.4327], ["Ga", 0.3333, 1.0, 0.4327], ["Ga", 0.1667, 0.1667, 0.4327], ["Ga", 0.3333, 0.5, 0.4327], ["Ga", 0.5, 0.8333, 0.4327], ["Ga", 0.5, 0.3333, 0.4327], ["Ga", 0.6667, 0.6667, 0.4327], ["Ga", 0.8333, 1.0, 0.4327], ["Ga", 0.6667, 0.1667, 0.4327], ["Ga", 0.8333, 0.5, 0.4327], ["Ga", 0.0, 0.8333, 0.4327], ["Ga", 1.0, 0.3333, 0.4327], ["N", 0.0, 0.5, 0.419], ["N", 0.1667, 0.8333, 0.419], ["N", 0.0, 0.0, 0.419], ["N", 0.1667, 0.3333, 0.419], ["N", 0.3333, 0.6667, 0.419], ["N", 0.3333, 0.1667, 0.419], ["N", 0.5, 0.5, 0.419], ["N", 0.6667, 0.8333, 0.419], ["N", 0.5, 0.0, 0.419], ["N", 0.6667, 0.3333, 0.419], ["N", 0.8333, 0.6667, 0.419], ["N", 0.8333, 0.1667, 0.419], ["Ga", 0.0, 0.5, 0.3772], ["Ga", 0.1667, 0.8333, 0.3772], ["Ga", 0.0, 0.0, 0.3772], ["Ga", 0.1667, 0.3333, 0.3772], ["Ga", 0.3333, 0.6667, 0.3772], ["Ga", 0.3333, 0.1667, 0.3772], ["Ga", 0.5, 0.5, 0.3772], ["Ga", 0.6667, 0.8333, 0.3772], ["Ga", 0.5, 0.0, 0.3772], ["Ga", 0.6667, 0.3333, 0.3772], ["Ga", 0.8333, 0.6667, 0.3772], ["Ga", 0.8333, 0.1667, 0.3772], ["N", 0.1667, 0.6667, 0.3636], ["N", 0.3333, 1.0, 0.3636], ["N", 0.1667, 0.1667, 0.3636], ["N", 0.3333, 0.5, 0.3636], ["N", 0.5, 0.8333, 0.3636], ["N", 0.5, 0.3333, 0.3636], ["N", 0.6667, 0.6667, 0.3636], ["N", 0.8333, 1.0, 0.3636], ["N", 0.6667, 0.1667, 0.3636], ["N", 0.8333, 0.5, 0.3636], ["N", 0.0, 0.8333, 0.3636], ["N", 1.0, 0.3333, 0.3636], ["H", 0.3333, 1.0, 0.3418], ["H", 0.1667, 0.1667, 0.3418], ["H", 0.3333, 0.5, 0.3418], ["H", 0.5, 0.8333, 0.3418], ["H", 0.6667, 0.6667, 0.3418], ["H", 0.6667, 0.1667, 0.3418], ["H", 0.8333, 0.5, 0.3418], ["H", 0.0, 0.8333, 0.3418], ["H", 1.0, 0.3333, 0.3418], ["Ga", 0.9941, 0.4973, 0.9989], ["Ga", 0.1708, 0.8402, 0.001], ["Ga", 0.0019, 0.0026, 0.0065], ["Ga", 0.1717, 0.3391, 0.9964], ["Ga", 0.333, 0.6694, 0.9999], ["Ga", 0.3367, 0.1734, 0.9978], ["Ga", 0.5027, 0.5023, 0.9998], ["Ga", 0.6661, 0.8316, 0.0022], ["Ga", 0.5058, 0.0043, 0.002], ["Ga", 0.6664, 0.3312, 0.9985], ["Ga", 0.8346, 0.6682, 0.9996], ["Ga", 0.8347, 0.1695, 0.9989], ["N", 0.1632, 0.6664, 0.0125], ["N", 0.3379, 0.0075, 0.0136], ["N", 0.1689, 0.1713, 0.0127], ["N", 0.3347, 0.5041, 0.0131], ["N", 0.4986, 0.8333, 0.0149], ["N", 0.5028, 0.3353, 0.0134], ["N", 0.6698, 0.6673, 0.0141], ["N", 0.8344, 0.0026, 0.0136], ["N", 0.6721, 0.1697, 0.0146], ["N", 0.831, 0.4998, 0.0134], ["N", 0.0021, 0.836, 0.0144], ["N", 0.0046, 0.3359, 0.0122], ["Ga", 0.166, 0.6657, 0.0549], ["Ga", 0.3345, 0.002, 0.0552], ["Ga", 0.1695, 0.1698, 0.0553], ["Ga", 0.3335, 0.5006, 0.0547], ["Ga", 0.4989, 0.833, 0.056], ["Ga", 0.5011, 0.3335, 0.0548], ["Ga", 0.6668, 0.6657, 0.0555], ["Ga", 0.8321, 0.001, 0.056], ["Ga", 0.6677, 0.1679, 0.0556], ["Ga", 0.8324, 0.4991, 0.0549], ["Ga", 0.9999, 0.8319, 0.0563], ["Ga", 0.0014, 0.334, 0.0543], ["N", 0.0, 0.5, 0.0691], ["N", 0.1667, 0.8333, 0.0691], ["N", 0.0, 0.0, 0.0691], ["N", 0.1667, 0.3333, 0.0691], ["N", 0.3333, 0.6667, 0.0691], ["N", 0.3333, 0.1667, 0.0691], ["N", 0.5, 0.5, 0.0691], ["N", 0.6667, 0.8333, 0.0691], ["N", 0.5, 0.0, 0.0691], ["N", 0.6667, 0.3333, 0.0691], ["N", 0.8333, 0.6667, 0.0691], ["N", 0.8333, 0.1667, 0.0691], ["Ga", 0.0, 0.5, 0.1109], ["Ga", 0.1667, 0.8333, 0.1109], ["Ga", 0.0, 0.0, 0.1109], ["Ga", 0.1667, 0.3333, 0.1109], ["Ga", 0.3333, 0.6667, 0.1109], ["Ga", 0.3333, 0.1667, 0.1109], ["Ga", 0.5, 0.5, 0.1109], ["Ga", 0.6667, 0.8333, 0.1109], ["Ga", 0.5, 0.0, 0.1109], ["Ga", 0.6667, 0.3333, 0.1109], ["Ga", 0.8333, 0.6667, 0.1109], ["Ga", 0.8333, 0.1667, 0.1109], ["N", 0.1667, 0.6667, 0.1246], ["N", 0.3333, 1.0, 0.1246], ["N", 0.1667, 0.1667, 0.1246], ["N", 0.3333, 0.5, 0.1246], ["N", 0.5, 0.8333, 0.1246], ["N", 0.5, 0.3333, 0.1246], ["N", 0.6667, 0.6667, 0.1246], ["N", 0.8333, 1.0, 0.1246], ["N", 0.6667, 0.1667, 0.1246], ["N", 0.8333, 0.5, 0.1246], ["N", 0.0, 0.8333, 0.1246], ["N", 1.0, 0.3333, 0.1246], ["Ga", 0.1667, 0.6667, 0.1663], ["Ga", 0.3333, 1.0, 0.1663], ["Ga", 0.1667, 0.1667, 0.1663], ["Ga", 0.3333, 0.5, 0.1663], ["Ga", 0.5, 0.8333, 0.1663], ["Ga", 0.5, 0.3333, 0.1663], ["Ga", 0.6667, 0.6667, 0.1663], ["Ga", 0.8333, 1.0, 0.1663], ["Ga", 0.6667, 0.1667, 0.1663], ["Ga", 0.8333, 0.5, 0.1663], ["Ga", 0.0, 0.8333, 0.1663], ["Ga", 1.0, 0.3333, 0.1663], ["N", 0.0, 0.5, 0.18], ["N", 0.1667, 0.8333, 0.18], ["N", 0.0, 0.0, 0.18], ["N", 0.1667, 0.3333, 0.18], ["N", 0.3333, 0.6667, 0.18], ["N", 0.3333, 0.1667, 0.18], ["N", 0.5, 0.5, 0.18], ["N", 0.6667, 0.8333, 0.18], ["N", 0.5, 0.0, 0.18], ["N", 0.6667, 0.3333, 0.18], ["N", 0.8333, 0.6667, 0.18], ["N", 0.8333, 0.1667, 0.18], ["Ga", 0.0, 0.5, 0.2218], ["Ga", 0.1667, 0.8333, 0.2218], ["Ga", 0.0, 0.0, 0.2218], ["Ga", 0.1667, 0.3333, 0.2218], ["Ga", 0.3333, 0.6667, 0.2218], ["Ga", 0.3333, 0.1667, 0.2218], ["Ga", 0.5, 0.5, 0.2218], ["Ga", 0.6667, 0.8333, 0.2218], ["Ga", 0.5, 0.0, 0.2218], ["Ga", 0.6667, 0.3333, 0.2218], ["Ga", 0.8333, 0.6667, 0.2218], ["Ga", 0.8333, 0.1667, 0.2218], ["N", 0.1667, 0.6667, 0.2355], ["N", 0.3333, 1.0, 0.2355], ["N", 0.1667, 0.1667, 0.2355], ["N", 0.3333, 0.5, 0.2355], ["N", 0.5, 0.8333, 0.2355], ["N", 0.5, 0.3333, 0.2355], ["N", 0.6667, 0.6667, 0.2355], ["N", 0.8333, 1.0, 0.2355], ["N", 0.6667, 0.1667, 0.2355], ["N", 0.8333, 0.5, 0.2355], ["N", 0.0, 0.8333, 0.2355], ["N", 1.0, 0.3333, 0.2355], ["H", 0.3333, 1.0, 0.2572], ["H", 0.1667, 0.1667, 0.2572], ["H", 0.3333, 0.5, 0.2572], ["H", 0.5, 0.8333, 0.2572], ["H", 0.6667, 0.6667, 0.2572], ["H", 0.6667, 0.1667, 0.2572], ["H", 0.8333, 0.5, 0.2572], ["H", 0.0, 0.8333, 0.2572], ["H", 1.0, 0.3333, 0.2572], ["O", 0.986, 0.0044, 0.6388], ["O", 0.2632, 0.9858, 0.7468], ["O", 0.0054, 0.8157, 0.8016], ["O", 0.4448, 0.348, 0.7953], ["O", 0.9899, 0.3459, 0.8526], ["Ti", 0.6536, 0.4697, 0.6605], ["O", 0.7966, 0.7926, 0.7203], ["O", 0.3304, 0.2085, 0.6359], ["O", 0.3399, 0.7077, 0.9598], ["O", 0.8431, 0.1799, 0.9598], ["O", 0.1666, 0.1788, 0.6828], ["Ti", 0.6359, 0.4431, 0.8877], ["O", 0.6676, 0.831, 0.6397], ["O", 0.6384, 0.6075, 0.8853], ["Ti", 0.4799, 0.3061, 0.7226], ["O", 0.604, 0.4913, 0.7342], ["Y", 0.4717, 0.0007, 0.7219], ["Ti", 0.8513, 0.2721, 0.7709], ["Ti", 0.8106, 0.2885, 0.9372], ["O", 0.6742, 0.1822, 0.9084], ["Ti", 0.4682, 0.6543, 0.6628], ["O", 0.9375, 0.1686, 0.7636], ["O", 0.1767, 0.0548, 0.8461], ["O", 0.2349, 0.3637, 0.8416], ["O", 0.6869, 0.196, 0.7889], ["O", 0.1871, 0.393, 0.7367], ["O", 0.4278, 0.1065, 0.8023], ["O", 0.4171, 0.8943, 0.8395], ["Ti", 0.3387, 0.1291, 0.7713], ["Y", 0.6316, 0.3421, 0.819], ["O", 0.4825, 0.367, 0.6835], ["O", 0.7421, 0.3907, 0.8627], ["Y", 0.5339, 0.9875, 0.8786], ["Ti", 0.8207, 0.3111, 0.697], ["O", 0.1748, 0.6412, 0.826], ["O", 0.0842, 0.6795, 0.9158], ["Ti", 0.5229, 0.849, 0.9459], ["O", 0.5394, 0.8269, 0.6841], ["O", 0.2035, 0.3719, 0.7883], ["Ti", 0.188, 0.0471, 0.709], ["O", 0.6273, 0.146, 0.8428], ["O", 0.7988, 0.64, 0.641], ["O", 0.3787, 0.5253, 0.9113], ["Ti", 0.5371, 0.0279, 0.8106], ["Y", 0.8398, 0.0008, 0.7302], ["O", 0.7806, 0.4828, 0.9149], ["O", 0.0638, 0.0721, 0.7328], ["O", 0.8476, 0.3382, 0.7352], ["O", 0.5408, 0.9991, 0.6381], ["O", 0.334, 0.6537, 0.6384], ["Ti", 0.5143, 0.6706, 0.8871], ["Ti", 0.3204, 0.319, 0.6611], ["Ti", 0.362, 0.378, 0.9383], ["Ti", 0.9909, 0.152, 0.6592], ["O", 0.4696, 0.6571, 0.746], ["Ti", 0.6183, 0.6506, 0.7238], ["O", 0.5252, 0.0023, 0.963], ["O", 0.5665, 0.8294, 0.9091], ["O", 0.9407, 0.3428, 0.9055], ["Ti", 0.3139, 0.1879, 0.8712], ["O", 0.3847, 0.9016, 0.9178], ["O", 0.1661, 0.1084, 0.787], ["Ti", 0.6547, 0.9826, 0.6613], ["O", 0.6673, 0.297, 0.9599], ["O", 0.3937, 0.0969, 0.8862], ["Ti", 0.3521, 0.7091, 0.8301], ["O", 0.3491, 0.6206, 0.8646], ["O", 0.2065, 0.3504, 0.9581], ["O", 0.1865, 0.8628, 0.9623], ["Ti", 0.2829, 0.5376, 0.7626], ["Ti", 0.8202, 0.2702, 0.8733], ["Ti", 0.2367, 0.7771, 0.9373], ["O", 0.4111, 0.6174, 0.8021], ["O", 0.3457, 0.1997, 0.9591], ["Ti", 0.762, 0.9556, 0.8404], ["O", 0.6747, 0.9537, 0.8068], ["Y", 0.8429, 0.8161, 0.6703], ["O", 0.8342, 0.1381, 0.6385], ["O", 0.1104, 0.6039, 0.6861], ["O", 0.3192, 0.5009, 0.6795], ["Ti", 0.161, 0.7846, 0.6754], ["O", 0.232, 0.2503, 0.8971], ["O", 0.1583, 0.8152, 0.6383], ["O", 0.1515, 0.3179, 0.6393], ["O", 0.4874, 0.5027, 0.6386], ["O", 0.3223, 0.2594, 0.7435], ["O", 0.1878, 0.6214, 0.7629], ["O", 0.0349, 0.4899, 0.6352], ["O", 0.6797, 0.1262, 0.6943], ["Y", 0.4723, 0.1438, 0.9326], ["O", 0.9722, 0.3929, 0.7967], ["Ti", 0.1362, 0.4867, 0.6639], ["O", 0.4968, 0.4959, 0.9613], ["Ti", 0.9193, 0.5983, 0.937], ["O", 0.6151, 0.5731, 0.8248], ["O", 0.6409, 0.3491, 0.6354], ["Ti", 0.1387, 0.236, 0.7565], ["O", 0.7872, 0.0853, 0.8693], ["O", 0.6295, 0.938, 0.7454], ["O", 0.5219, 0.2035, 0.7464], ["O", 0.955, 0.4795, 0.9594], ["O", 0.6029, 0.817, 0.8566], ["Ti", 0.0696, 0.3101, 0.8207], ["Ti", 0.4209, 0.4503, 0.8197], ["O", 0.648, 0.8254, 0.9639], ["Y", 0.1738, 0.407, 0.8855], ["O", 0.8535, 0.0182, 0.684], ["Ti", 0.781, 0.6968, 0.8061], ["O", 0.0678, 0.8793, 0.6908], ["O", 0.9748, 0.1214, 0.8227], ["O", 0.4689, 0.3438, 0.8531], ["O", 0.8699, 0.6891, 0.9615], ["O", 0.7113, 0.7572, 0.7778], ["O", 0.6217, 0.6349, 0.684], ["O", 0.9829, 0.3167, 0.6818], ["O", 0.3224, 0.8745, 0.6916], ["O", 0.4978, 0.3423, 0.9126], ["Ti", 0.568, 0.8153, 0.775], ["O", 0.8549, 0.8585, 0.8329], ["Ti", 0.0549, 0.9922, 0.8175], ["Y", 0.0395, 0.6331, 0.7929], ["O", 0.7584, 0.4291, 0.6867], ["O", 0.3737, 0.128, 0.7011], ["O", 0.8101, 0.5442, 0.7991], ["O", 0.4386, 0.8659, 0.7856]]}, "definitions": "The barrier for holes is the channel's valence edge less the insulator's, and that for electrons is the insulator's conduction edge less the channel's. By our own rule, the glass's valence edge passes over one filled level for every 20 anions, which in oxides usually puts it 0.2 to 0.7 eV under the highest, and with nitrogen can put it further. Its conduction edge passes over up to as many empty levels that are spread over fewer than ten atoms.", "notes_on_the_results": {"known_limit": "Against 12 measured cases on GaN and SiC, ten of this method's conduction edges were within about 0.8 eV, as often high as low. MgO's was about 3 eV too low, and that of an oxide of Al and Ti 1.5 eV too high. So a change in the barrier for electrons between insulators was no better than predicting none. "}, "run_times": ["r²SCAN and HSE06 on the channel's crystal (4 atoms): 11 s on 16 vCPUs (Intel Xeon).", "melt, quench and vibrations of the glass with PET-MAD, 6 runs (116 atoms): 1,840 to 1,941 s each on 4 vCPUs (AMD EPYC).", "r²SCAN relaxation of the glass in the DFT code, 6 runs (116 atoms): 172 to 366 s each on 16 vCPUs (AMD EPYC).", "levels of the glass in the DFT code, once with HSE06 and twice with dielectric-dependent PBE0, 6 runs (116 atoms): 298 to 775 s each on 16 vCPUs (AMD EPYC, Intel Xeon).", "melt and quench of the insulator on the channel with PET-MAD, 10 runs (293 atoms): 1,028 to 1,683 s each on 16 vCPUs (AMD EPYC).", "r²SCAN relaxation of the stack in the DFT code, 10 runs (383 atoms): 350 to 833 s each on 16 vCPUs (AMD EPYC)."]}